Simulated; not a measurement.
{"material": "amorphous SiO₂/largely crystalline HfO₂ with an oxide layer of 75% Tb and 25% Pr", "family": "dipole layers between amorphous silica and largely crystalline hafnia", "design": {"dopant": "Pr", "codopant": "Tb", "share": 75}, "added_cations_1e14_per_cm2": {"Pr": 1.81, "Tb": 5.44}, "method": "Learned potentials made this structure. NEP89 quenched the two films, and PET-MAD relaxed them, and then, with every mass set to 25 u, melted the middle of the stack at 5000 K, held it at 3200 K for 4.5 ps, cooled it to 1400 K in 9 ps and then to 100 K, and relaxed it. r²SCAN in our DFT code at 500 eV (PAW, Γ point, dipole correction) then relaxed it for up to 12 steps, towards 0.12 eV/Å. Atoms tagged 0 stayed where the potentials put them, and those tagged 2 moved as one body. The undoped stacks' and crystalline oxides' values were calculated beforehand in our DFT code, with the same PAW files. A threshold shift is the vacuum step of a blank, which is the same stack with a layer of HfO₂, less this stack's. The learned potential is poor for open 4f shells, so it melted La in place of Pr, and only the DFT relaxation tells the two apart. There Pr is trivalent, with its 4f electrons held in the core, so their levels are left out of the gap. The learned potential is poor for open 4f shells, so it melted Y in place of Tb, and only the DFT relaxation tells the two apart. There Tb is trivalent, with its 4f electrons held in the core, so their levels are left out of the gap.", "check_against_measurements": "This method missed its check: for six elements, differences between mean shifts were 0.32 V off, where 0.25 was allowed and predicting no change gives 0.44. That supports a large change's direction, and not its size. The other quantities are unchecked. No measured shift was compared for Pr. No measured shift was compared for Tb.", "limits": "There is no silicon channel, gate metal or fixed charge, and the layer was put at the interface by hand. The potentials have no explicit long-range electrostatics. PET-MAD's energies favour large dipoles more than r²SCAN's do, so it probably exaggerates differences between layers. The slab's free faces can set its gap. The melt's height is fixed by an assumed volume for each oxide, which the added thickness mostly repeats.", "note": "This is one small glass. Its step scatters from glass to glass by 0.6 to 1.2 V, depending on the layer, so only the mean of many is a prediction. A state's shares are as our DFT code divides it among the atoms, and another division would give other shares.", "caution": "Some of these results are doubtful; see the notes after them.", "zero_of_the_shifts": "The blank only adds HfO₂ to HfO₂, which should shift nothing, yet its vacuum step lies 0.26 ± 0.05 V from that of the stack with no layer, for an unknown cause. So the zero of these shifts is unsure by about that much, and those from the blank were mostly more negative than the measured ones.", "threshold_shift_of_all_cells_V": {"mean": -0.464, "standard_error": 0.074, "cells": 128, "mean_from_the_stack_with_no_layer": -0.199}, "r2SCAN": {"vacuum_step_hafnia_less_silica_eV": 0.314, "slab_gap_eV": 3.695, "highest_filled_state_shares": {"Si": 0.0, "O": 0.95, "Hf": 0.05, "Pr": 0.0, "Tb": 0.0}, "lowest_empty_state_shares": {"Si": 0.19, "O": 0.64, "Hf": 0.03, "Pr": 0.01, "Tb": 0.12}, "threshold_shift_V": -1.555, "largest_force_left_eV_per_angstrom": 0.098, "dopants": {"Pr": {"effective_coordination_number": 5.68, "oxygen_bond_angstrom": 2.408, "share_of_its_oxygens_on_Si": 0.15, "share_of_its_oxygens_on_Hf": 0.92}, "Tb": {"effective_coordination_number": 5.07, "oxygen_bond_angstrom": 2.278, "share_of_its_oxygens_on_Si": 0.56, "share_of_its_oxygens_on_Hf": 0.52}}, "Si_O_Si_bridges": 42, "oxygens_on_one_Si": 12, "O_O_bonds": 0}, "structure_from_the_learned_potentials": {"cell_angstrom": [10.5, 10.5, 29.0], "elements": "Si Si O O O O Si Si O Si Si Si O O Si O O O O O Si Si Si O Si Si O O Si Si O Si O O O O O Si Si O O O O O O O O O O O Si O Si O O O Si O O O Si O O O O O O O O Si Si O O O O O Hf Hf Hf O O O Hf O O O O O Hf O Hf O Hf O O O O Hf O O Hf O Hf Hf Hf O O Hf Hf O Hf O O O O O Hf O O O O O Hf Hf Hf O Hf O Hf O O O O O O Hf O O O O O Hf O Hf O Pr O Tb O Tb O Tb O O O O Tb Pr Tb O O Tb O O", "tags": "11101110100010000010101010011111000100001110011001001010010111100110010111211111121212222121212112221222111211222212111221212112221111222222112111111111111111111111", "positions_angstrom": [[0.02, 1.566, 13.381], [8.125, 1.061, 9.221], [1.798, 5.682, 9.568], [2.651, 1.291, 7.209], [1.371, 1.077, 14.2], [7.947, 8.784, 12.532], [2.78, 8.309, 12.773], [8.625, 1.405, 6.099], [9.806, 7.176, 11.465], [2.862, 2.906, 7.139], [1.826, 6.92, 8.492], [10.411, 3.842, 6.05], [3.288, 6.794, 12.416], [6.499, 3.457, 7.373], [7.624, 4.631, 7.417], [4.256, 3.054, 6.218], [7.015, 5.874, 6.593], [8.949, 10.359, 5.677], [6.139, 4.105, 10.871], [7.37, 8.236, 5.551], [8.147, 9.829, 13.734], [3.783, 0.12, 7.246], [2.307, 4.15, 9.859], [3.461, 9.398, 6.215], [8.27, 7.571, 11.484], [7.291, 8.768, 8.757], [8.755, 1.414, 7.743], [7.068, 2.521, 15.413], [6.325, 1.73, 14.195], [7.572, 4.881, 10.629], [6.836, 5.55, 15.63], [3.209, 5.158, 12.826], [2.096, 7.242, 5.346], [6.136, 8.044, 7.867], [7.091, 1.838, 5.613], [4.432, 4.636, 13.695], [9.135, 4.276, 6.962], [0.604, 6.722, 5.833], [6.324, 7.329, 6.404], [3.176, 3.6, 8.598], [0.839, 1.492, 11.929], [9.353, 0.411, 13.454], [7.231, 1.972, 10.215], [7.843, 4.937, 8.98], [9.776, 2.42, 5.468], [7.659, 8.125, 10.117], [1.644, 8.345, 9.255], [1.421, 3.504, 6.633], [3.222, 7.095, 7.669], [8.824, 4.249, 11.443], [3.409, 7.758, 6.191], [8.639, 8.682, 7.798], [6.152, 2.544, 11.296], [4.869, 7.239, 5.682], [2.839, 9.355, 11.349], [10.0, 7.893, 5.568], [8.78, 8.806, 6.15], [1.648, 0.511, 9.747], [7.026, 10.352, 9.005], [7.319, 6.232, 11.585], [0.559, 1.564, 10.32], [4.774, 1.735, 11.456], [1.004, 3.113, 9.958], [5.224, 0.85, 7.022], [3.758, 9.966, 8.707], [6.768, 0.169, 13.996], [2.961, 4.31, 11.347], [0.204, 5.249, 5.213], [0.657, 6.54, 7.451], [2.504, 9.63, 9.735], [5.748, 2.313, 6.501], [9.57, 1.031, 10.035], [6.379, 9.242, 20.123], [6.4, 2.528, 20.179], [7.992, 2.396, 23.782], [10.076, 2.064, 16.24], [7.873, 5.845, 17.365], [5.386, 4.126, 19.487], [5.609, 7.524, 19.49], [6.386, 5.822, 20.167], [9.708, 5.879, 14.113], [2.742, 5.901, 23.775], [10.329, 7.519, 19.507], [10.433, 2.399, 23.725], [1.296, 7.606, 18.131], [7.994, 5.895, 23.777], [2.735, 9.4, 23.779], [10.387, 7.652, 21.768], [9.138, 7.648, 23.354], [3.712, 8.0, 18.997], [6.551, 9.396, 22.254], [1.135, 2.433, 20.143], [9.139, 0.645, 23.357], [1.184, 5.942, 20.126], [7.664, 4.142, 21.965], [9.265, 7.302, 16.961], [9.222, 9.203, 19.13], [3.885, 0.647, 23.355], [5.137, 0.646, 21.77], [7.666, 0.644, 21.968], [1.026, 0.672, 16.207], [5.138, 7.645, 21.768], [3.885, 7.649, 23.352], [3.888, 4.148, 23.356], [10.008, 0.632, 19.568], [6.25, 9.933, 16.913], [2.276, 2.416, 16.542], [1.302, 5.901, 22.248], [8.218, 9.191, 17.22], [9.146, 4.408, 16.413], [6.552, 5.895, 22.253], [7.665, 7.647, 21.966], [5.137, 4.146, 21.771], [10.389, 0.647, 21.769], [1.036, 9.399, 20.128], [10.434, 5.9, 23.722], [2.655, 5.907, 18.39], [6.97, 7.614, 17.976], [3.408, 0.608, 19.112], [2.415, 7.651, 21.96], [2.417, 0.65, 21.963], [8.324, 8.923, 15.045], [6.551, 2.393, 22.255], [8.39, 2.604, 17.237], [1.299, 9.4, 22.249], [8.315, 0.673, 18.004], [2.614, 2.474, 18.556], [10.429, 9.4, 23.724], [1.302, 2.399, 22.251], [2.74, 2.4, 23.78], [7.023, 4.034, 17.977], [1.129, 4.24, 18.094], [9.209, 5.801, 19.19], [3.304, 4.213, 19.475], [5.176, 9.396, 23.722], [9.139, 4.144, 23.352], [5.182, 2.396, 23.728], [5.184, 5.9, 23.728], [7.987, 9.396, 23.787], [2.416, 4.149, 21.965], [9.276, 2.626, 19.118], [10.426, 4.199, 19.683], [10.388, 4.145, 21.766], [2.382, 9.444, 18.594], [2.641, 5.45, 16.447], [5.742, 0.688, 19.118], [2.752, 9.912, 16.592], [3.257, 0.9, 12.696], [4.758, 5.787, 18.152], [0.87, 4.048, 15.788], [4.649, 2.733, 18.005], [4.662, 9.983, 15.553], [1.8, 4.864, 13.592], [6.782, 2.582, 12.874], [10.043, 3.064, 13.712], [4.718, 1.496, 14.449], [0.075, 5.318, 12.207], [4.775, 4.398, 16.04], [10.336, 7.803, 15.09], [1.383, 8.257, 13.541], [0.984, 0.698, 18.264], [8.115, 4.428, 14.222], [3.794, 9.331, 13.594], [10.276, 9.669, 16.355]]}, "structure_after_r2SCAN": {"cell_angstrom": [10.5, 10.5, 29.0], "elements": "Si Si O O O O Si Si O Si Si Si O O Si O O O O O Si Si Si O Si Si O O Si Si O Si O O O O O Si Si O O O O O O O O O O O Si O Si O O O Si O O O Si O O O O O O O O Si Si O O O O O Hf Hf Hf O O O Hf O O O O O Hf O Hf O Hf O O O O Hf O O Hf O Hf Hf Hf O O Hf Hf O Hf O O O O O Hf O O O O O Hf Hf Hf O Hf O Hf O O O O O O Hf O O O O O Hf O Hf O Pr O Tb O Tb O Tb O O O O Tb Pr Tb O O Tb O O", "tags": "11101110100010000010101010011111000100001110011001001010010111100110010111211111121212222121212112221222111211222212111221212112221111222222112111111111111111111111", "positions_angstrom": [[0.233, 1.451, 13.233], [8.11, 1.066, 9.19], [1.809, 5.664, 9.542], [2.651, 1.291, 7.209], [1.645, 1.022, 13.967], [8.464, 8.683, 12.332], [2.933, 8.207, 12.582], [8.625, 1.405, 6.099], [9.939, 6.948, 10.944], [2.862, 2.906, 7.139], [1.826, 6.92, 8.492], [10.411, 3.842, 6.05], [3.428, 6.688, 12.211], [6.499, 3.457, 7.373], [7.624, 4.631, 7.417], [4.256, 3.054, 6.218], [7.015, 5.874, 6.593], [8.949, 10.359, 5.677], [6.161, 4.142, 10.901], [7.37, 8.236, 5.551], [8.499, 9.598, 13.629], [3.783, 0.12, 7.246], [2.25, 4.11, 9.812], [3.461, 9.398, 6.215], [8.475, 7.456, 11.29], [7.291, 8.768, 8.757], [8.755, 1.414, 7.743], [7.36, 2.237, 15.14], [6.6, 1.445, 13.952], [7.625, 4.838, 10.624], [7.076, 5.263, 15.396], [3.269, 5.092, 12.742], [2.096, 7.242, 5.346], [6.136, 8.044, 7.867], [7.091, 1.838, 5.613], [4.486, 4.416, 13.487], [9.135, 4.276, 6.962], [0.604, 6.722, 5.833], [6.324, 7.329, 6.404], [3.176, 3.6, 8.598], [0.954, 1.363, 11.752], [9.612, 0.289, 13.429], [7.183, 2.101, 9.971], [7.843, 4.937, 8.98], [9.776, 2.42, 5.468], [7.578, 8.061, 10.098], [1.59, 8.346, 9.188], [1.421, 3.504, 6.633], [3.222, 7.095, 7.669], [8.857, 4.118, 11.401], [3.409, 7.758, 6.191], [8.639, 8.682, 7.798], [6.158, 2.546, 11.154], [4.869, 7.239, 5.682], [2.859, 9.315, 11.212], [10.0, 7.893, 5.568], [8.78, 8.806, 6.15], [1.543, 0.45, 9.528], [7.026, 10.352, 9.005], [7.486, 6.179, 11.587], [0.534, 1.512, 10.203], [4.775, 1.76, 11.222], [0.939, 3.078, 9.831], [5.224, 0.85, 7.022], [3.758, 9.966, 8.707], [7.058, -0.112, 13.785], [2.814, 4.211, 11.323], [0.204, 5.249, 5.213], [0.657, 6.54, 7.451], [2.456, 9.623, 9.648], [5.748, 2.313, 6.501], [9.509, 1.015, 10.051], [6.723, 8.822, 19.737], [6.791, 2.143, 19.799], [8.358, 1.98, 23.385], [10.377, 1.725, 15.916], [8.14, 5.467, 17.13], [5.73, 3.719, 19.146], [5.895, 7.123, 19.151], [6.751, 5.425, 19.762], [9.788, 5.867, 13.776], [3.108, 5.484, 23.378], [10.621, 7.12, 18.99], [10.8, 1.983, 23.328], [1.612, 7.191, 17.589], [8.36, 5.478, 23.38], [3.101, 8.984, 23.382], [10.754, 7.235, 21.371], [9.504, 7.232, 22.957], [3.983, 7.548, 18.634], [6.918, 8.98, 21.857], [1.493, 2.019, 19.771], [9.505, 0.229, 22.96], [1.522, 5.585, 19.695], [8.031, 3.726, 21.568], [9.588, 6.985, 16.925], [9.54, 8.877, 18.843], [4.252, 0.231, 22.958], [5.504, 0.23, 21.373], [8.033, 0.227, 21.571], [1.306, 0.299, 15.898], [5.504, 7.229, 21.371], [4.252, 7.232, 22.954], [4.254, 3.732, 22.959], [10.345, 0.266, 19.235], [6.488, 9.572, 16.687], [2.625, 1.996, 16.217], [1.668, 5.484, 21.851], [8.454, 8.854, 16.986], [9.458, 4.135, 16.099], [6.918, 5.478, 21.856], [8.032, 7.231, 21.569], [5.504, 3.73, 21.374], [10.755, 0.231, 21.372], [1.392, 8.943, 19.708], [10.801, 5.484, 23.325], [3.008, 5.514, 18.048], [7.225, 7.242, 17.628], [3.763, 0.152, 18.659], [2.782, 7.235, 21.563], [2.783, 0.234, 21.566], [8.613, 8.61, 14.879], [6.917, 1.977, 21.858], [8.707, 2.256, 16.914], [1.665, 8.984, 21.852], [8.542, 0.341, 17.677], [2.963, 2.059, 18.199], [10.796, 8.984, 23.327], [1.669, 1.983, 21.854], [3.107, 1.984, 23.383], [7.333, 3.651, 17.642], [1.479, 3.817, 17.74], [9.522, 5.352, 18.886], [3.647, 3.806, 19.116], [5.543, 8.98, 23.325], [9.505, 3.728, 22.955], [5.549, 1.98, 23.331], [5.55, 5.484, 23.331], [8.353, 8.98, 23.39], [2.783, 3.733, 21.568], [9.64, 2.242, 18.756], [10.78, 3.81, 19.32], [10.755, 3.729, 21.369], [2.697, 9.016, 18.196], [3.011, 5.031, 16.135], [6.065, 0.289, 18.81], [2.964, 9.476, 16.174], [3.441, 0.765, 12.55], [5.104, 5.383, 17.812], [1.211, 3.661, 15.497], [4.995, 2.323, 17.65], [4.933, 9.712, 15.294], [1.873, 4.987, 13.564], [6.923, 2.339, 12.632], [10.305, 2.971, 13.495], [4.996, 1.25, 14.226], [0.227, 5.217, 11.965], [5.112, 4.008, 15.78], [10.813, 7.394, 15.085], [1.56, 8.179, 13.379], [1.32, 0.331, 17.921], [8.354, 4.264, 13.934], [4.044, 9.165, 13.313], [10.556, 9.322, 16.125]]}, "notes_on_the_results": {"known_limit": "Where our DFT code holds a lanthanide's 4f shell in the core, it uses pslibrary's PAW files with an added f projector. That projector was set by agreement with VASP, so a repeat in VASP isn't wholly independent. "}, "run_times": ["melt and quench of 2 cells with the learned potential PET-MAD, 64 runs (164 atoms): 2,642 to 5,636 s each on 4 vCPUs (AMD EPYC, Intel Xeon).", "r²SCAN relaxation in our DFT code, 128 runs (164 atoms): 145 to 1,518 s each on 16 vCPUs (AMD EPYC, Intel Xeon).", "HSE06 single point in our DFT code, 4 runs (164 atoms): 459 to 726 s each on 16 vCPUs (AMD EPYC)."]}